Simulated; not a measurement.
{"formula": "Sc2ZrPd3", "space_group": "P4/mmm", "property": "electric field gradients and quadrupole couplings", "method": {"name": "r²SCAN", "program": "dft", "known_error": "In our tests on 74 crystals, none a known magnet or with a U, 83 quadrupole couplings lay typically 10% from the measured ones, but small ones can be far off, and in four salts with nearly degenerate d orbitals Fe's Mössbauer splittings were mostly 1.6 to 3 times too large."}, "notes": ["The gradients are those of the magnetic state, whose order, uneven filling of the orbitals or slight distortion can give a site a gradient or an asymmetry that the structure's symmetry forbids."], "caution": "Some of these results are doubtful; see the notes after them.", "values": {"sites": null}, "structure": {"cell": {"a": 3.255, "c": 10.229}, "sites": [["Sc", "2g", 0, 0, 0.3368], ["Zr", "1a", 0, 0, 0], ["Pd", "1d", 0.5, 0.5, 0.5], ["Pd", "2h", 0.5, 0.5, 0.1804]], "relaxed_in": "r²SCAN", "starting_structure": "a calculated one from the Alexandria database"}, "ground_state": {"method": "r²SCAN", "program": "dft", "energy_above_hull_meV_per_atom": 36, "magnetic_order": "antiferromagnetic", "kind_of_order_is_decided_in_this_method": false}, "notes_on_the_results": {"notes": ["The gradients are for atoms at rest. Vzz is the tensor's principal value of largest size, in 10²¹ V/m², and η its asymmetry. C_Q is the size of eQVzz/h, for ⁴⁵Sc, which has spin 7/2 and Q = −220 mb (Stone, IAEA, INDC(NDS)-0833, 2021). A site's number counts its element's sites in the structure's order. None is given as a value, since a gradient at Sc didn't settle.", "The gradient at Sc didn't settle, since its Vzz of about +0.22 changes by 0.08 on a coarser mesh of k-points.", "Vzz at other sites: Zr −0.72, Pd1 −1.75, Pd2 +0.04. Vzz at Pd2 is unsure, since it changes much with the k-points.", "At another element's site that isn't called unsure, a coarser mesh of k-points may change the gradient by up to a quarter, or by 0.04 × 10²¹ V/m² where it is small.", "The remaining notes are on the crystal's structure and ground state.", "The magnetic order is undecided, since the lowest states are too close to rank with confidence. DFT often gives a metal weak moments that the real one lacks, so this one's may not be real."]}, "run_times": {"this_property": ["r²SCAN single point with electric field gradients, 2 runs (12 atoms, spin-polarised): 11 s (484 k-points) and 43 s (900 k-points) on 16 vCPUs."]}}